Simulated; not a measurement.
{"formula": "MnGeAs2", "space_group": "I-42d", "property": "the gap in a hybrid made for molecules, with unscreened exchange at long range", "method": {"name": "a long-range corrected hybrid, starting from the crystal as relaxed in r²SCAN", "program": "dft", "settings": {"hybrid": "CAM-B3LYP"}, "run_in": "CAM-B3LYP", "as_run": ["The DFT code calculated the crystal as relaxed in r²SCAN, with no atom moved and in its magnetic order, in CAM-B3LYP, which has 19% exact exchange at short range and 65% at long range, with parameters fitted to molecules."], "in_general": "CAM-B3LYP (Yanai et al., 2004) and LC-ωPBE (Vydrov and Scuseria, 2006) lack a crystal's screening. Spin–orbit coupling and zero-point motion are left out. Allowing for those, in our tests CAM-B3LYP's gaps were 1 to 3 eV too wide in semiconductors and main-group oxides, and LC-ωPBE's 4 to 5, reaching 5 and 7 with partly filled d shells. CAM-B3LYP was within about 1 eV in alkali halides and alkaline-earth fluorides. The DFT code gives the levels and the moments. Our own scripts find the band edges, taking levels between the k-mesh's points from a like hybrid of shorter range."}, "notes": ["The DFT code calculated the crystal as relaxed in r²SCAN, with no atom moved and in its magnetic order, in CAM-B3LYP, which has 19% exact exchange at short range and 65% at long range, with parameters fitted to molecules."], "structure": {"cell": {"a": 5.823, "c": 11.066}, "sites": [["Mn", "4a", 0, 0, 0], ["Ge", "4b", 0, 0, 0.5], ["As", "8d", 0.2619, 0.25, 0.125]], "relaxed_in": "r²SCAN", "starting_structure": "a calculated one from the Alexandria database"}, "values": {"band_gap_by_CAM-B3LYP_in_eV": 4.16}, "notes_on_the_results": {"notes": ["Band gap (CAM-B3LYP): 4.16 eV, indirect, from Γ to the zone-boundary point k = (0, 0, 1). The least direct gap is 4.23 eV, at Γ. r²SCAN's own gap is 1.08 eV, and its least direct gap is 1.41 eV. Here k is in the reciprocal axes of the conventional cell.", "Moments in CAM-B3LYP: Mn 4.26 (4.09 before) μB, with a net moment of 0.00 μB per formula unit."]}, "run_times": {"this_calculation": ["CAM-B3LYP single point (8 atoms, 75 k-points, spin-polarised): 85 s on 16 vCPUs (AMD EPYC).", "The DFT code, double-range-separated hybrid single point with band energies (8 atoms, 75 k-points, bands at 6 k-points, spin-polarised): 2.4 min on 16 vCPUs (AMD EPYC).", "Together these used 62 vCPU-minutes."]}}